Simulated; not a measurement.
{"material": "amorphous Ge₃₆Sb₃₂Te₃₂", "family": "selector and phase-change alloys", "design": {"base": "Ge", "second": "Sb", "second_percent": 32, "third": "Te", "third_percent": 32, "fourth": null, "fourth_percent": 0}, "nominal_atomic_percent": {"Ge": 36.0, "Sb": 32.0, "Te": 32.0}, "method": "One cell of this glass, which learned potentials quenched from the melt and DFT then relaxed. One cell's values scatter about the glass's. The melts were cooled under a load, which was chosen to bring six trial glasses near their measured densities. So fast a quench leaves more disorder than a real glass has, and the composition may really crystallise or unmix. VASP then calculated the cells in r²SCAN+rVV10 at one k-point, without spin. A cell counts as relaxed if no force is over 0.15 eV/Å. A learned potential proposes how the ions follow a strain or a field, and directions in which it slides are pinned. That can leave one cell's modulus a fifth too high. The moduli are Voigt's averages, an upper bound. Neighbours are counted within 0.4 Å of the sum of their covalent radii but not across four-membered rings, and their means are over the atoms. The mean bond length averages each kind of bond's median. The formation energy is from the elements' crystals and molecules, whose runs had their own cutoff and k-meshes, with no correction. The electrons' responses are plain r²SCAN's. The spectrum is of independent electrons on a finer mesh, with the empty bands raised by HSE06's shift. Tauc's line is fitted where α is 100,000 to 400,000 per cm. The index is at 1550 nm, from that spectrum alone. The index leaves out the defects' absorption, below the Tauc gap or under 0.25 eV in r²SCAN. A nearly gapless cell's index can be a fifth from the others'.", "check_against_measurements": {"summary": "Against measurements on chalcogenide films and glasses, this method's mean error, and its root-mean-square error in a change, were: density 3% low and 4% (32 cases, and 1 with no value); Young's modulus 14% low and 20% (32 cases); index 7% high and 11% (18 cases); dielectric constant κ 4% high and 24% (8 cases, and 2 with no value); Tauc gap 22% low and 29% (27 cases). Over amorphous materials of all sorts, they were 1% high and 2% for 50 bond lengths, and 1% high and 13% for 53 coordination numbers. Between like materials the Tauc gap did no better than predicting no change. There were too few cases to judge dielectric constant κ. No formation energy or thermal conductivity was compared.", "properties": {"density": {"bar": "met", "least_change_taken_as_resolved": "10%"}, "Young's modulus": {"bar": "missed, with an error in a change of 20%, against a bar of 13% and 44% for predicting no change", "least_change_taken_as_resolved": "22%"}, "refractive index": {"bar": "missed, with an error in a change of 11%, against a bar of 3.5% and 22% for predicting no change", "least_change_taken_as_resolved": "13%"}, "mean bond length": {"bar": "missed, with an error in a change of 2.7% among films, against a bar of 2% and 22% for predicting no change", "least_change_taken_as_resolved": "4%"}, "mean coordination number": {"bar": "missed, with an error in a change of 13% (15% among films), against a bar of 10% and 69% for predicting no change", "least_change_taken_as_resolved": "17%"}}, "failed": {"Tauc gap, between like materials": "an error in a change of 29%, against a bar of 9% and 24% for predicting no change"}}, "atoms_in_the_cell": {"Ge": 36, "Sb": 32, "Te": 32}, "density_g_per_cm3": 5.708, "youngs_modulus_gpa": 31.962, "mean_coordination": 3.12, "mean_bond_length_angstrom": 2.716, "formation_energy_ev_per_atom": 0.096, "refractive_index": 5.288, "tauc_gap_ev": 0.296, "bulk_modulus_gpa": 23.876, "shear_modulus_gpa": 12.515, "hse06_gap_between_levels_at_gamma_ev": 0.586, "failures": ["It gave no response to a field. The electrons didn't reach self-consistency."], "structure_from_the_learned_potential": {"cubic_cell_side_angstrom": 14.408, "positions_angstrom": {"Ge": [[10.438, 6.722, 12.579], [6.474, 6.644, 12.814], [2.211, 13.399, 7.833], [10.201, 10.676, 10.158], [8.027, 12.405, 4.425], [11.651, 4.821, 9.39], [12.892, 3.642, 14.268], [11.702, 8.773, 9.508], [10.346, 6.794, 10.052], [5.129, 13.76, 13.857], [6.724, 12.267, 9.511], [12.204, 9.176, 7.056], [13.725, 13.591, 10.845], [2.001, 13.433, 1.666], [3.185, 2.995, 9.199], [5.657, 4.99, 10.985], [13.635, 8.684, 11.128], [1.252, 9.723, 10.203], [12.71, 1.219, 7.116], [8.958, 6.009, 1.594], [6.309, 1.566, 11.12], [1.086, 11.054, 4.967], [10.228, 12.407, 8.379], [6.619, 3.659, 7.687], [5.35, 7.464, 1.694], [8.263, 0.567, 1.837], [10.752, 14.017, 13.527], [6.72, 0.056, 3.933], [10.301, 8.052, 1.618], [0.112, 6.779, 12.434], [7.794, 10.495, 10.87], [0.228, 9.178, 6.447], [9.703, 9.561, 3.467], [12.571, 6.041, 13.782], [10.184, 8.555, 5.696], [12.681, 11.293, 1.524]], "Sb": [[1.21, 4.808, 10.994], [7.165, 12.061, 13.079], [8.001, 1.212, 6.116], [8.14, 6.797, 8.455], [13.024, 5.12, 5.948], [10.597, 2.303, 0.757], [14.158, 2.554, 12.187], [12.879, 7.395, 1.667], [9.176, 12.624, 0.85], [3.086, 14.346, 12.216], [2.276, 0.391, 4.069], [2.046, 8.233, 8.171], [10.616, 12.071, 3.539], [4.453, 13.743, 5.573], [3.95, 2.667, 2.767], [8.595, 5.045, 13.536], [6.814, 1.399, 14.11], [12.759, 9.908, 13.434], [14.374, 3.106, 2.046], [6.313, 3.589, 1.468], [12.452, 0.987, 2.56], [3.767, 11.002, 4.846], [3.328, 8.178, 3.273], [9.84, 3.938, 3.01], [11.694, 12.032, 11.911], [4.444, 9.584, 7.256], [7.908, 12.91, 7.128], [9.94, 9.167, 13.63], [2.678, 5.207, 5.796], [12.455, 4.947, 3.151], [3.105, 10.045, 12.092], [4.862, 7.281, 5.528]], "Te": [[2.324, 1.462, 0.274], [8.389, 9.427, 7.394], [0.446, 3.014, 5.62], [2.56, 5.268, 2.893], [7.921, 3.638, 10.385], [4.518, 12.458, 1.575], [7.143, 10.098, 3.624], [11.409, 0.114, 9.376], [11.803, 11.7, 6.42], [4.669, 3.116, 5.526], [8.215, 13.891, 11.076], [4.149, 12.393, 9.965], [6.47, 8.308, 10.502], [0.438, 7.265, 4.725], [7.054, 6.409, 3.354], [1.126, 1.073, 9.116], [4.723, 5.577, 8.597], [1.446, 12.136, 13.051], [0.72, 10.655, 2.404], [10.983, 3.319, 7.342], [13.195, 13.714, 0.361], [1.905, 8.037, 13.874], [14.013, 5.791, 8.89], [11.52, 3.13, 11.329], [5.306, 1.364, 8.542], [4.57, 5.447, 0.114], [0.177, 11.766, 8.983], [3.94, 3.156, 11.884], [9.653, 6.066, 5.906], [0.243, 13.471, 5.516], [10.639, 0.746, 5.186], [6.57, 8.937, 14.356]]}}, "structure_relaxed_by_dft": {"cubic_cell_side_angstrom": 14.553, "positions_angstrom": {"Ge": [[10.425, 6.784, 12.658], [6.414, 6.078, 13.275], [2.36, 13.544, 8.057], [10.328, 10.849, 10.167], [8.203, 12.62, 4.371], [11.835, 4.888, 9.531], [13.033, 3.717, 14.402], [11.804, 8.908, 9.598], [10.48, 6.88, 10.139], [5.35, 13.796, 14.078], [6.873, 12.552, 9.695], [12.321, 9.352, 7.164], [13.728, 13.803, 10.84], [2.003, 13.004, 1.301], [3.342, 2.973, 9.14], [5.746, 5.035, 11.077], [13.747, 8.804, 11.145], [1.248, 9.836, 10.292], [12.799, 1.5, 7.188], [8.97, 6.064, 1.566], [6.567, 1.766, 11.333], [1.183, 11.384, 5.064], [10.361, 12.581, 8.366], [6.274, 3.801, 7.383], [5.402, 7.261, 1.698], [8.644, 0.534, 1.871], [10.898, 14.204, 13.599], [6.936, 0.293, 4.124], [10.35, 8.133, 1.572], [14.509, 6.877, 12.503], [7.914, 10.601, 10.869], [0.19, 9.468, 6.507], [9.895, 9.733, 3.437], [12.552, 6.083, 13.816], [10.333, 8.741, 5.705], [12.789, 11.528, 1.399]], "Sb": [[1.216, 4.883, 11.253], [7.402, 12.173, 13.234], [8.256, 1.245, 6.36], [8.27, 6.94, 8.554], [12.974, 5.512, 5.921], [10.782, 2.299, 0.832], [14.305, 2.568, 12.338], [12.928, 7.514, 1.514], [9.43, 12.753, 0.808], [3.29, 14.49, 12.407], [2.861, 14.115, 3.79], [1.996, 8.412, 8.174], [10.851, 12.251, 3.478], [4.853, 13.743, 5.831], [3.112, 2.288, 2.876], [8.802, 4.906, 13.652], [6.764, 1.462, 0.153], [12.9, 10.001, 13.459], [14.468, 3.391, 2.115], [5.982, 2.485, 2.707], [12.725, 1.087, 2.619], [3.952, 11.108, 4.985], [3.373, 8.287, 3.139], [9.917, 4.007, 2.992], [11.814, 12.177, 11.966], [4.505, 9.599, 7.346], [7.988, 13.026, 7.144], [10.046, 9.231, 13.699], [2.419, 5.546, 5.782], [12.496, 5.173, 3.128], [3.031, 10.086, 12.316], [4.772, 7.385, 5.505]], "Te": [[2.168, 1.511, 0.221], [8.462, 9.561, 7.396], [0.154, 3.258, 5.664], [2.478, 5.567, 2.936], [8.086, 3.899, 10.512], [4.59, 12.141, 1.39], [7.329, 10.31, 3.461], [11.454, 0.176, 9.385], [11.994, 11.895, 6.463], [3.989, 3.07, 5.985], [8.463, 14.051, 11.366], [4.29, 12.5, 10.222], [6.615, 8.416, 10.514], [0.195, 7.647, 4.649], [7.195, 6.539, 3.446], [1.373, 1.069, 9.415], [4.756, 5.78, 8.792], [1.41, 12.329, 13.032], [0.666, 10.78, 2.452], [10.992, 3.518, 7.473], [13.367, 13.981, 0.331], [1.798, 8.082, 13.99], [14.291, 5.582, 8.96], [11.646, 3.131, 11.446], [5.593, 1.455, 8.726], [4.726, 5.043, 0.444], [0.221, 11.949, 9.067], [4.093, 3.139, 11.966], [9.751, 6.259, 5.817], [0.533, 13.968, 5.442], [10.864, 0.795, 5.265], [6.418, 8.537, 14.172]]}}, "run_times": ["melt and quench on a learned NEP in LAMMPS, and an anneal on PET-MAD-S 1.6, 6 runs (100 atoms): 1,109 to 1,260 s each on 4 vCPUs (AMD EPYC).", "r²SCAN+rVV10 relaxation in VASP, 6 runs (100 atoms): 557 to 1,324 s each on 16 vCPUs (AMD EPYC).", "a step, with no result, 4 runs: 69 to 4,936 s each on 16 vCPUs (AMD EPYC, Intel Xeon).", "r²SCAN+rVV10 elastic constants in VASP, 6 runs (100 atoms): 602 to 1,391 s each on 16 vCPUs (AMD EPYC, Intel Xeon).", "HSE06 levels in VASP, 4 runs (100 atoms): 189 to 214 s each on 16 vCPUs (AMD EPYC).", "r²SCAN optical spectrum in VASP, 4 runs (100 atoms): 304 to 633 s each on 16 vCPUs (AMD EPYC, Intel Xeon)."]}